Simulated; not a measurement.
{"formula": "Cu2MgSnTe4", "space_group": "I-42m", "property": "point defect", "of": {"defect": "Mg vacancy"}, "method": {"name": "HSE06 supercell at one k-point, with the atoms held where r²SCAN+rVV10 left them after a search in PBEsol, and corrected for its size", "program": "VASP 6.6.1, with our DFT code for the band gap and the permittivities, our DFT code for the step to the valence-band top, and pydefect 0.10.1 for the correction", "known_error": "This sort of defect wasn't checked systematically, but donors' levels deeper than 0.1 eV were 0.3 eV from measured ones on average, and anion vacancies' 0.5 eV. Any check of this hybrid's levels against measurement, here or in the notes, used r²SCAN's step from the supercell's highest filled level to the valence-band top. None was repeated with the hybrid's own step, which is used here. That step is calculated in our DFT code, and is taken to be the same in VASP."}, "notes": ["At a charge of 0 or above, the vacancy's holes can bond the anions around it in many ways. So further starting structures brought those anions together, or moved one towards the empty site. The most promising new structures, if any, were also relaxed in r²SCAN+rVV10, and count where it finds them clearly lower. A still lower one isn't ruled out.", "The remaining notes are on the crystal's structure and ground state.", "The ground state's two gaps alone don't show whether spin–orbit coupling has inverted the bands.", "r²SCAN+rVV10 puts Cu's and Ag's filled d levels too high, so such a compound's gap is typically 0.6 to 1.1 eV too narrow, and can close.", "With spin–orbit coupling a gap in r²SCAN+rVV10 is usually too narrow, unless the bands are inverted, so it needn't be nearer the real one than the gap without."], "caution": "Some of these results are doubtful; see the notes after them.", "structure": {"cell": {"a": 6.197, "c": 12.299}, "sites": [["Cu", "4d", 0, 0.5, 0.25], ["Mg", "2a", 0, 0, 0], ["Sn", "2b", 0, 0, 0.5], ["Te", "8i", 0.2497, 0.2497, 0.1405]], "relaxed_in": "r²SCAN+rVV10", "starting_structure": "a calculated one from the Open Quantum Materials Database"}, "values": {"host_band_gap_eV": 0.93, "stable_charges": [0, -1, -2], "further_charges_may_be_stable": true, "transition_levels": [{"charges": "0/-1", "above_valence_band_eV": null, "below_conduction_band_eV": null}, {"charges": "-1/-2", "above_valence_band_eV": null, "below_conduction_band_eV": null}]}, "ground_state": {"method": "r²SCAN+rVV10", "program": "our DFT code", "energy_above_hull_meV_per_atom": 28, "magnetic_order": "none"}, "notes_on_the_results": {"notes": ["Charges from +2 to −2 were calculated, in a supercell of 48 atoms whose images lie 11.6 Å apart. There, at one mean-value k-point, away from Γ, VASP relaxed 13 defect structures with PBEsol, and then, with r²SCAN+rVV10, the best at each charge that the defect held. A relaxation stops, often at its first step in the second functional, once it is predicted to gain under 4 meV more in the first or 8 meV in the second, and that gain is counted. One that runs out of steps may have up to 50 meV left. The size correction (after Kumagai and Oba) uses a static permittivity of 11.1 to 12.1 by axis, from our DFT code's perturbation theory with r²SCAN. That functional gives this crystal a direct gap of only 0.41 eV, so the permittivity is a rough one, from a coarse k-mesh that avoids the points of high symmetry.", "VASP then ran HSE06 on two of the defect's structures and on the perfect cell, with the atoms held. Those are the states that were stable in r²SCAN or might become so, and the hybrid hasn't tested any other charge. The valence-band top is the perfect cell's highest level, moved by HSE06's own step from its k-point to the true top, and the gap of 0.9 eV is HSE06's by our DFT code. These values leave out spin–orbit coupling, which narrows the ground state's gap by 0.16 eV. The step from the perfect cell's highest filled level to the valence-band top is 0.16 eV, by two HSE06 runs in our DFT code on r²SCAN+rVV10's structures: the perfect supercell at its one k-point, and the crystal's own cell on a k-mesh. Having only one k-point shifts that level, usually downwards through the exact exchange, and counting the step from it cancels that error.", "A carrier is widely spread in the hybrid. In so small a cell its exchange with itself and the size correction then make its level too deep, so that isn't settled. In our tests such acceptors came out 0.15 to 0.35 eV deeper than measured.", "As the Fermi level rises through the gap, the defect's charge goes from 0 to −1, then −2. (0/−1) isn't settled: at a charge of 0, a further hole may well be held like the one before it, but this method can't show by how much. It isn't known whether the defect can turn positive.", "At a charge of −2, its 4 nearest Te (at first 2.79 Å away) move about 0.25 Å inwards. At a charge of −1, with one unpaired electron and 41% of the atoms' spin on five Te and two Cu, its 4 nearest Te (at first 2.79 Å away) move about 0.25 Å inwards.", "At a charge of −1 a carrier has a wide orbital, which in so small a cell gains up to 0.09 eV too much by exchange with itself, so it may be bound that much less.", "The study in r²SCAN has these doubts, which the hybrid hasn't tested. With the Fermi level at the conduction-band bottom, Cu on Mg's site and a distant vacancy of Cu together cost 0.6 eV less, so there this vacancy may turn into such a pair.", "Separate calculations, on this crystal or similar ones, suggest that, at a charge of 0 or −1, the vacancy may have a lower structure than this search found, in which an atom of another element has left its own site for the empty one. So the values that this is estimated to change most aren't given, and others may be off by some tenths of an eV. The other values and notes are for the structures that were found, which may persist behind a barrier that wasn't calculated."]}, "run_times": {"this_property": ["Our DFT code, r²SCAN single point, 2 runs (8 atoms): 11 s (144 k-points) and 16 s (36 k-points) on 4 vCPUs (AMD EPYC).", "Our DFT code, r²SCAN single point with band energies, 3 runs (8 atoms): from 10 s (75 k-points, bands at 4 k-points) to 23 s (5×5×5 k-mesh, bands at 61 k-points) on 4 vCPUs (AMD EPYC), summing to 47 s.", "Our DFT code, HSE06 single point with band energies (8 atoms, 75 k-points, bands at 2 k-points): 76 s on 16 vCPUs (AMD EPYC).", "Our DFT code, HSE06 single point (8 atoms, 75 k-points): 31 s on 16 vCPUs (AMD EPYC).", "Our DFT code, r²SCAN DFPT permittivity and Born charges with their ground state (8 atoms, 32 k-points): 6.8 min on 4 vCPUs (AMD EPYC).", "Our DFT code, r²SCAN DFPT Γ-point phonons with their ground state (8 atoms, 32 k-points): 30 min on 4 vCPUs (AMD EPYC).", "pydefect, finite-size charge corrections, 11 runs: 2 to 3 s each on 4 vCPUs, summing to 29 s.", "Our DFT code, HSE06 single point of the perfect supercell for the step to the valence-band top (48 atoms, 1 k-point): 64 s on 16 vCPUs (Intel Xeon).", "Our DFT code, HSE06 single point with band edges for the step to the valence-band top (8 atoms, 100 k-points): 2.4 min on 16 vCPUs (Intel Xeon).", "Its runs, timed or not, include those on the perfect crystal, and the semilocal search for the defect's structures."]}}